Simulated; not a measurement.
{"formula": "Ba4Nb3VO12", "space_group": "Im-3m", "property": "band gap", "method": {"name": "HSE06, without phonons or spin–orbit coupling", "program": "dft", "known_error": "In our tests HSE06 and r²SCAN disagreed on which magnets are half-metals, as on Co₂MnSi and Co₂FeSi, and we have no test of one spin's gap against measurement."}, "notes": ["HSE06 exaggerates a metal's splitting of the spins, and can make a half-metal of one that really has no such gap, or no moments.", "The calculation keeps the crystal's symmetry, so it could miss a gap that needs orbitals or charges to order, or atoms to pair.", "The remaining notes are on the crystal's structure and ground state.", "r²SCAN+U can choose the wrong magnetic order, or give one to a crystal that really has none."], "caution": "Some of these results are doubtful; see the notes after them.", "values": {"band_gap_eV": 0.0, "gap_of_one_spin_eV": 1.48, "sizes_of_the_largest_moments_within_atomic_spheres_μB": {"V": 2.0}}, "structure": {"cell": {"a": 8.178}, "sites": [["Ba", "8c", 0.25, 0.25, 0.25], ["Nb", "6b", 0, 0.5, 0.5], ["V", "2a", 0, 0, 0], ["O", "12d", 0.25, 0, 0.5], ["O", "12e", 0.2583, 0, 0]], "relaxed_in": "r²SCAN+U (U = 1 eV on V)", "starting_structure": "a calculated one from the Alexandria database"}, "ground_state": {"method": "r²SCAN+U", "program": "dft", "energy_above_hull_meV_per_atom": 15, "band_gap_eV": 0.0, "magnetic_order": "ferromagnetic", "kind_of_order_is_decided_in_this_method": false}, "notes_on_the_results": {"notes": ["Those differ slightly, which adds to the error of any difference between the runs, and can by itself fail a check.", "It is a half-metal in HSE06: the majority spin has a gap of 1.48 eV, with the Fermi level about 0.9 eV above the gap's lower edge.", "In r²SCAN+U it is a half-metal too.", "The remaining notes are on the crystal's structure and ground state.", "The magnetic order is undecided, since the lowest states are too close to rank with confidence.", "The V ions lie on a symmetry axis and, by a rough count from the net moment, may have their d level partly filled. Uniform strains that split it led to no clearly lower state, but no run started from a Jahn–Teller distortion that alternates from ion to ion. So r²SCAN+U could have missed a gap that needs such a distortion, or an order of the orbitals or charges.", "The crystal comes out as a metal with its U, which suits insulators: a U favours moments, and an order of charges or orbitals that would open a gap can be missed."]}, "run_times": {"this_property": ["HSE06 single point with band energies (20 atoms, 4×4×4 k-mesh, bands at 2 k-points, spin-polarised): 69 s on 16 vCPUs (AMD EPYC).", "HSE06 single point with band energies (20 atoms, 4×4×4 k-mesh, bands at 2 k-points, spin-polarised): 72 s on 32 vCPUs (AMD EPYC).", "PBEsol+U single point (20 atoms, 2×2×2 k-mesh, spin-polarised): 8 s on 4 vCPUs (AMD EPYC).", "PBEsol+U search for the lowest filling of the orbitals (20 atoms, 2×2×2 k-mesh, spin-polarised, light settings): 3.0 min on 4 vCPUs (AMD EPYC).", "PBEsol+U single point (20 atoms, 2×2×2 k-mesh, spin-polarised): 8 s on 4 vCPUs (AMD EPYC).", "Together these used 70 vCPU-minutes."]}}